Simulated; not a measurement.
{"formula": "Mg4CdS5", "space_group": "I-4m2", "property": "effective masses", "method": {"name": "r²SCAN without spin–orbit coupling or phonons, as the bare bands' conductivity masses, averaged over each edge's carriers at 300 K", "program": "The DFT code and BoltzTraP2 26.3.1", "known_error": "In our tests against HSE06 with spin–orbit coupling, r²SCAN's mean masses were 8% off for the electrons of 12 semiconductors and 13% off for the holes of nine, which were mostly too light."}, "notes": ["A carrier's mass is the harmonic mean over directions.", "The distance to the next band is the least at one k-point, among the states within 0.1 eV of the edge.", "Spin–orbit coupling splits a degenerate valence top, and can make the holes' density-of-states mass lighter.", "The remaining notes are on the crystal's structure and ground state.", "The gap in r²SCAN is typically 20 to 30% too narrow, by our tests."], "values": {"electron_mass_mₑ": 0.3, "electron_masses_by_direction_mₑ": {"in the ab plane": 0.29, "along c": 0.33}, "electron_density_of_states_mass_mₑ": 0.29, "effective_density_of_conduction_states_at_300_K_per_cm3": 4e+18, "conduction_bottom_at": "Γ", "distance_to_the_next_conduction_band_eV": 0.85, "hole_mass_mₑ": 1.8, "hole_masses_by_direction_mₑ": {"in the ab plane": 1.2, "along c": 18}, "hole_density_of_states_mass_mₑ": 4.8, "effective_density_of_valence_states_at_300_K_per_cm3": 2.6e+20, "valence_top_at": "Γ", "distance_to_the_next_valence_band_eV": 0.0}, "structure": {"cell": {"a": 4.037, "c": 28.479}, "sites": [["Mg", "4e", 0, 0, 0.2009], ["Mg", "4e", 0, 0, 0.3974], ["Cd", "2a", 0, 0, 0], ["S", "2c", 0, 0.5, 0.25], ["S", "4f", 0, 0.5, 0.054], ["S", "4f", 0, 0.5, 0.6517]], "relaxed_in": "r²SCAN", "starting_structure": "a calculated one, made by putting other elements into a structure from the Materials Project or the Crystallography Open Database and relaxing it with the learned potential PET-OMat"}, "ground_state": {"method": "r²SCAN", "program": "dft", "energy_above_hull_meV_per_atom": 27, "magnetic_order": "none"}, "notes_on_the_results": {"notes": ["Two bands meet at the valence top.", "The remaining notes are on the crystal's structure and ground state.", "Another structure of this formula, one from Alexandria in space group P3m1, lies 5 meV per atom below the crystal."]}, "run_times": {"this_property": ["r²SCAN single point with band energies, 3 runs (10 atoms, 49 k-points): from 12 s (bands at 30 k-points) to 25 s (bands at 91 k-points) on 4 vCPUs (Intel Xeon), summing to 59 s.", "r²SCAN single point with band energies, 3 runs (10 atoms, 49 k-points): from 13 s (bands at 246 k-points) to 26 s (bands at 320 k-points) on 16 vCPUs, summing to 57 s.", "BoltzTraP2, band interpolation and Boltzmann transport (10 atoms, 5 bands, 419 irreducible k-points): 9 s on 4 vCPUs (Intel Xeon).", "Together these used 20 vCPU-minutes."]}}